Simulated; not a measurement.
{"formula": "Na2CaMoF8", "space_group": "Pmmm", "property": "magnetic ground state among collinear orders", "method": {"name": "r²SCAN+U (U = 2.7 eV on Mo)", "program": "dft", "known_error": "On oxides and halides with a U in our tests, it told rightly whether a magnet has a net moment or is an antiferromagnet in 158 of 184, missed measured ordered moments by 0.3 μB on average, and gave an order to 10 of 11 that really have none. Its competing phases and elements may have used any of our builds. Put on one zero, their energies agreed within 0.13 meV per atom in nine of ten, but about one magnetic run in fifty ended in another state."}, "notes": ["The moments are spins alone, and a site's is that within a sphere whose radius is about 0.4 of its atom's shortest bond. That holds only a third to three quarters of a 4d or 5d ion's spin.", "The gap in r²SCAN+U may be too narrow, but a U on Mo or W can also open a gap in a crystal that is really a metal."], "caution": "Some of these results are doubtful; see the notes after them.", "values": {"magnetic_order": "ferromagnetic", "kind_of_order_is_decided_in_this_method": false, "net_moment_μB_per_formula_unit": 2.0, "magnetisation_T": 0.16, "site_moments_μB": {"Mo": 1.2}, "list_of_orders": [{"order": "spins opposed in none of the Mo–Mo pairs at 3.62 Å, all at 5.45 Å and all at 7.55 Å", "energy_meV_per_magnetic_atom": -0.1}, {"order": "spins opposed in none of the Mo–Mo pairs at 3.62 Å, all at 5.45 Å and none at 7.55 Å", "energy_meV_per_magnetic_atom": -0.1}, {"order": "spins opposed in none of the Mo–Mo pairs at 3.62 Å, none at 5.45 Å and all at 7.55 Å", "energy_meV_per_magnetic_atom": -0.1}, {"order": "parallel spins", "energy_meV_per_magnetic_atom": 0}, {"order": "spins opposed in all of the Mo–Mo pairs at 3.62 Å, all at 5.45 Å and all at 7.55 Å", "energy_meV_per_magnetic_atom": 3.3}]}, "structure": {"cell": {"a": 3.62, "b": 5.447, "c": 7.548}, "sites": [["Na", "2q", 0, 0, 0.2374], ["Ca", "1f", 0.5, 0.5, 0], ["Mo", "1h", 0.5, 0.5, 0.5], ["F", "2m", 0, 0.2529, 0], ["F", "2n", 0, 0.2901, 0.5], ["F", "4v", 0.5, 0.2759, 0.2852]], "relaxed_in": "r²SCAN+U (U = 2.7 eV on Mo)", "starting_structure": "a calculated one from the Alexandria database"}, "ground_state": {"method": "r²SCAN+U", "program": "dft", "energy_above_hull_meV_per_atom": 40}, "notes_on_the_results": {"notes": ["By their coarse meshes of k-points, the list's energies can be several meV off.", "The magnetic order is undecided, since the lowest states are too close to rank with confidence. One of them has opposed spins and no net moment, and the values are for another.", "No state is clearly lower than this one, of those found from 11 collinear starts. The list's distances and energies, per Mo, are from rougher runs with fewer k-points, on the structure relaxed from parallel spins. With the full k-points, and relaxed only where that promised a gain, the best other state lies 0.1 meV per Mo lower. That is so slight that parallel spins are shown by convention. The gap depends on the order: in r²SCAN+U and on the same k-points, another state, with opposed spins and no net moment, has a gap that is 0.08 eV wider. In the rougher runs, an opposed order at +1.5 meV per Mo has a gap in r²SCAN+U that is 0.38 eV wider than parallel spins'. The list leaves out further states, from +1.5 up.", "The electrons with a U may settle in several states, and this is the lowest that a search found in this cell.", "A U works against bonds between atoms of Mo or W, and favours moments in their place. In our tests the U stretched the Mo–Mo pairs of four halides 0.6 to 0.7 Å beyond their measured lengths, which r²SCAN alone missed by 0.2 to 0.3. It stretched two other crystals' by 0.2, and left several as they were. In this crystal, atoms of Mo or W have moments, and their polyhedra share edges or faces. Not all such neighbours really bond. But if these do, their moments, their couplings and the gap may be false, and a form with shorter bonds may be more stable."]}}